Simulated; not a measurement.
{"formula": "WMnP", "space_group": "Pnma", "property": "altermagnetism and spin splitting", "method": {"name": "r²SCAN", "program": "The DFT code and BoltzTraP2 26.3.1", "known_error": "Its classing of a given order agreed with a second analysis for all 137 antiferromagnets in our tests, and r²SCAN overstated the largest splitting by 40% in the one metal that we set against photoemission (Yang et al., arXiv:2405.12575)."}, "notes": ["The remaining notes are on the crystal's structure and ground state.", "r²SCAN can give a metal moments that are too large, or that the real one lacks, and can choose the wrong order."], "values": {"is_altermagnet": true, "largest_spin_moment_within_a_sphere_μB": 2.1, "wave_type": "d", "mean_splitting_in_the_top_1_eV_of_filled_states_eV": 0.09, "mean_splitting_in_the_bottom_1_eV_of_empty_states_eV": 0.064, "largest_splitting_in_those_filled_states_eV": 0.652, "largest_spin_polarisation_of_a_current_percent": 8, "is_clearly_below_other_sorts_of_order": null, "best_other_order_less_best_altermagnet_meV_per_magnetic_atom": 46}, "structure": {"cell": {"a": 5.793, "b": 3.733, "c": 6.98}, "sites": [["W", "4c", 0.0408, 0.25, 0.1681], ["Mn", "4c", 0.1382, 0.25, 0.5543], ["P", "4c", 0.2534, 0.25, 0.865]], "relaxed_in": "r²SCAN", "starting_structure": "a calculated one from the Alexandria database"}, "ground_state": {"method": "r²SCAN", "program": "dft", "energy_above_hull_meV_per_atom": 107, "magnetic_order": "antiferromagnetic"}, "notes_on_the_results": {"notes": ["In the calculated order, spins are parallel out to 3.73 Å, and opposed in all of the Mn–Mn pairs at 3.98 Å and in all at 4.16 Å. The real crystal's pattern can be another.", "It is an altermagnet, of d-wave type. No translation or inversion takes one spin's atoms to the other's, but a twofold screw rotation does. So the two spins' bands are split, with a sign that changes across two surfaces through Γ. Of the orders that were searched, the best that isn't an altermagnet lies 71 meV per Mn higher. That compares the best order of each sort on the structure and k-points of the search's rougher runs, and so leaves out what each gains by relaxing. An order that alternates from cell to cell is no altermagnet. For each of the 7 distinct ways to double the cell, the one that is most like this order was also run, with no atom moved from this order's own relaxed structure. The lowest of those, which alternates across the (001) planes, lies 46 meV per Mn higher. The energy that is given for the best other order counts the lowest of the doubled cells too.", "The splittings leave out spin–orbit coupling, and are between each band and the same band of the other spin at its k-point. A mean splitting is over a mesh of 1,009 k-points that is skewed to keep off the planes where symmetry allows no splitting. The largest splitting found in the top 1 eV of the filled states is 0.65 eV, between −1.01 and −0.36 eV from the Fermi level, at a point near k = (0.31, 0.28, 0.28). Bands are paired in order of energy, which understates a splitting where they cross. By BoltzTraP2, at 300 K and with one relaxation time for both spins, a current is polarised by up to 8%, one way roughly along [1 0 1] and the other way roughly along [1 0 −1]. Here k is in the reciprocal axes of the conventional cell."]}, "run_times": {"this_property": ["r²SCAN single point with band energies (12 atoms, 540 k-points, bands at 504 k-points, spin-polarised): 34 s on 16 vCPUs (AMD EPYC).", "BoltzTraP2, band interpolation and Boltzmann transport for one spin (12 atoms, 8 bands, 371 irreducible k-points): 4 s on 16 vCPUs (AMD EPYC).", "r²SCAN single point, 8 runs (spin-polarised): from 13 s (12 atoms, 256 k-points) to 51 s (24 atoms, 128 k-points) on 16 vCPUs, summing to 3.2 min.", "Together these used 61 vCPU-minutes."]}}